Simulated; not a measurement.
{"material": "amorphous SiO₂/largely crystalline HfO₂ with an oxide layer of 50% B and 50% Sr", "family": "dipole layers between amorphous silica and largely crystalline hafnia", "design": {"dopant": "B", "codopant": "Sr", "share": 50}, "added_cations_1e14_per_cm2": {"B": 3.63, "Sr": 3.63}, "method": "Learned potentials made this structure. NEP89 quenched the two films, and PET-MAD relaxed them, and then, with every mass set to 25 u, melted the middle of the stack at 5000 K, held it at 3200 K for 4.5 ps, cooled it to 1400 K in 9 ps and then to 100 K, and relaxed it. r²SCAN at 500 eV (PAW, Γ point, dipole correction) then relaxed it for up to 12 steps, towards 0.12 eV/Å. Atoms tagged 0 stayed where the potentials put them, and those tagged 2 moved as one body. The undoped stacks' and crystalline oxides' values were calculated beforehand in the DFT code, with the same PAW files. A threshold shift is the vacuum step of a blank, which is the same stack with a layer of HfO₂, less this stack's.", "check_against_measurements": "This method missed its check: for six elements, differences between mean shifts were 0.32 V off, where 0.25 was allowed and predicting no change gives 0.44. That supports a large change's direction, and not its size. The other quantities are unchecked. No measured shift was compared for B. Measured with Sr alone, in other stacks: the most negative of five caps of unknown dose (Kirsch et al., Applied Physics Letters, 2008), whose shifts were 0.25 to 0.6 V in size (Sivasubramani et al., VLSI Symposium 2007).", "limits": "There is no silicon channel, gate metal or fixed charge, and the layer was put at the interface by hand. The potentials have no explicit long-range electrostatics. PET-MAD's energies favour large dipoles more than r²SCAN's do, so it probably exaggerates differences between layers. The slab's free faces can set its gap. The melt's height is fixed by an assumed volume for each oxide, which the added thickness mostly repeats.", "note": "This is one small glass. Its step scatters from glass to glass by 0.6 to 1.2 V, depending on the layer, so only the mean of many is a prediction. A state's shares are as the DFT code divides it among the atoms, and another division would give other shares.", "zero_of_the_shifts": "The blank only adds HfO₂ to HfO₂, which should shift nothing, yet its vacuum step lies 0.26 ± 0.05 V from that of the stack with no layer, for an unknown cause. So the zero of these shifts is unsure by about that much, and those from the blank were mostly more negative than the measured ones.", "threshold_shift_of_all_cells_V": {"mean": -0.779, "standard_error": 0.09, "cells": 127, "mean_from_the_stack_with_no_layer": -0.516}, "r2SCAN": {"vacuum_step_hafnia_less_silica_eV": -0.305, "slab_gap_eV": 4.385, "highest_filled_state_shares": {"O": 0.95, "Si": 0.0, "Hf": 0.02, "B": 0.02, "Sr": 0.01}, "lowest_empty_state_shares": {"O": 0.54, "Si": 0.15, "Hf": 0.29, "B": 0.0, "Sr": 0.02}, "threshold_shift_V": -1.112, "largest_force_left_eV_per_angstrom": 0.076, "dopants": {"B": {"effective_coordination_number": 3.2, "oxygen_bond_angstrom": 1.4, "share_of_its_oxygens_on_Si": 0.62, "share_of_its_oxygens_on_Hf": 0.38}, "Sr": {"effective_coordination_number": 5.63, "oxygen_bond_angstrom": 2.569, "share_of_its_oxygens_on_Si": 0.68, "share_of_its_oxygens_on_Hf": 0.41}}, "Si_O_Si_bridges": 40, "oxygens_on_one_Si": 16, "O_O_bonds": 0}, "structure_from_the_learned_potentials": {"cell_angstrom": [10.5, 10.5, 29.0], "elements": "O O O O O O Si O O O O O Si Si O O Si O O Si O O Si Si O O O Si O Si Si O O O O O Si O O O Si O O Si Si Si O Si Si Si Si Si O O Si Si O O O O O Si O O Si O O O O O O O Hf O Hf Hf O Hf Hf Hf O Hf O O O O O O O Hf Hf O Hf Hf O O O O Hf O O O Hf O O O O Hf O O O O O Hf O O O Hf Hf Hf O Hf O O O Hf Hf O O O O O O O O O O Hf Hf O O O Hf O B O Sr O B O O O B B Sr O O O O Sr O Sr", "tags": "110111010000111101000011111101010110011010100010111110011111100110000001211121212222122121212111212211212112111221112111122221221122122221211122111111111111111111", "positions_angstrom": [[9.403, 1.904, 15.226], [8.791, 6.344, 10.574], [5.738, 10.232, 6.37], [0.398, 10.064, 11.957], [2.554, 6.394, 13.58], [4.574, 1.692, 10.668], [6.43, 6.566, 7.599], [0.443, 6.663, 12.138], [1.25, 0.537, 7.484], [0.655, 1.933, 5.363], [3.642, 8.702, 6.809], [6.142, 5.999, 9.12], [6.145, 0.042, 14.049], [5.24, 6.894, 10.136], [10.084, 1.287, 9.16], [8.834, 8.836, 10.985], [0.728, 7.141, 8.0], [2.368, 2.098, 9.28], [9.621, 7.134, 5.453], [8.644, 1.46, 8.338], [10.139, 5.967, 7.757], [3.02, 0.403, 5.691], [6.044, 8.507, 16.068], [0.264, 3.501, 11.704], [0.182, 6.044, 14.749], [9.172, 3.252, 11.742], [8.5, 0.772, 11.756], [1.106, 5.791, 13.412], [0.461, 9.756, 5.258], [9.286, 9.905, 12.103], [0.999, 1.764, 8.52], [4.35, 3.377, 12.948], [2.16, 6.698, 7.347], [0.8, 7.147, 9.653], [6.658, 2.688, 11.818], [4.944, 6.432, 6.884], [1.363, 0.512, 5.867], [7.861, 2.27, 9.532], [1.047, 2.107, 11.536], [7.773, 0.113, 8.112], [3.496, 1.006, 9.684], [8.379, 9.39, 5.941], [9.044, 5.544, 16.304], [7.14, 9.61, 6.998], [4.124, 10.233, 6.748], [3.674, 7.267, 7.519], [5.148, 0.972, 13.199], [10.28, 2.947, 6.348], [10.402, 6.165, 10.659], [7.881, 7.556, 11.252], [1.637, 0.643, 11.965], [8.052, 2.222, 11.171], [10.446, 7.093, 18.063], [0.056, 8.493, 7.404], [9.87, 8.713, 5.951], [5.124, 2.251, 12.137], [7.697, 7.242, 12.85], [2.41, 0.572, 13.313], [6.959, 1.142, 18.553], [6.449, 7.913, 10.576], [0.883, 4.222, 13.022], [9.252, 5.818, 6.401], [8.962, 2.128, 6.886], [4.486, 6.462, 11.451], [0.073, 2.356, 16.269], [9.746, 4.379, 5.757], [3.961, 7.389, 9.114], [6.796, 8.162, 7.662], [7.65, 5.815, 6.806], [4.055, 0.388, 8.242], [0.745, 3.134, 7.664], [2.597, 10.498, 10.676], [5.154, 6.712, 22.212], [1.451, 1.695, 19.943], [5.059, 0.552, 18.265], [8.725, 5.639, 18.355], [5.153, 2.828, 23.685], [6.776, 8.154, 19.522], [3.403, 4.124, 23.315], [1.766, 0.475, 18.307], [1.654, 2.829, 23.688], [6.905, 9.376, 23.313], [10.404, 0.346, 21.927], [6.903, 2.875, 21.731], [8.528, 0.045, 16.382], [5.156, 8.081, 23.683], [5.153, 0.021, 23.737], [5.359, 9.859, 15.33], [3.402, 2.874, 21.73], [1.668, 5.728, 18.615], [3.404, 9.375, 23.313], [1.41, 1.454, 16.32], [6.901, 4.125, 23.315], [10.422, 3.16, 19.693], [5.094, 1.788, 20.056], [7.37, 0.994, 14.517], [3.404, 0.347, 21.923], [5.292, 4.27, 19.366], [8.652, 6.711, 22.213], [10.407, 8.125, 21.727], [1.7, 9.509, 19.834], [8.85, 1.704, 20.082], [10.404, 9.372, 23.314], [3.383, 9.812, 17.933], [3.405, 5.597, 21.926], [8.538, 4.209, 19.777], [6.607, 9.309, 13.133], [1.653, 6.711, 22.211], [10.069, 2.096, 17.845], [0.045, 9.828, 17.989], [3.381, 1.794, 18.209], [8.654, 8.08, 23.684], [8.653, 0.022, 23.742], [6.907, 2.954, 19.556], [3.198, 4.572, 17.971], [5.087, 6.999, 20.003], [10.404, 2.872, 21.733], [8.792, 0.464, 18.368], [10.429, 8.406, 19.603], [3.514, 3.25, 19.58], [8.533, 9.373, 19.545], [5.155, 1.462, 22.212], [3.405, 8.124, 21.728], [1.653, 5.27, 23.738], [5.153, 5.271, 23.74], [4.929, 5.823, 17.801], [1.654, 1.461, 22.215], [8.655, 2.83, 23.688], [1.745, 4.27, 20.054], [7.156, 3.594, 17.593], [8.65, 5.27, 23.741], [6.902, 5.597, 21.925], [1.611, 7.018, 20.137], [6.907, 8.125, 21.727], [1.653, 8.079, 23.682], [6.906, 0.349, 21.925], [1.654, 0.02, 23.74], [3.458, 8.435, 19.59], [10.403, 4.125, 23.317], [3.257, 7.057, 18.111], [7.39, 8.172, 15.124], [8.699, 6.944, 20.036], [8.656, 1.462, 22.216], [10.401, 5.597, 21.927], [10.118, 5.104, 15.643], [5.375, 4.46, 16.284], [4.892, 5.646, 13.795], [6.896, 6.552, 18.18], [6.013, 3.335, 16.811], [6.35, 9.095, 17.573], [5.144, 7.171, 16.113], [0.315, 3.913, 15.807], [7.624, 8.452, 13.674], [8.417, 0.958, 15.383], [9.742, 8.293, 15.883], [5.202, 9.557, 19.766], [0.409, 4.624, 10.501], [8.971, 9.214, 13.568], [5.458, 2.085, 16.676], [3.456, 1.973, 14.958], [0.032, 4.602, 18.288], [2.576, 8.01, 11.608]]}, "structure_after_r2SCAN": {"cell_angstrom": [10.5, 10.5, 29.0], "elements": "O O O O O O Si O O O O O Si Si O O Si O O Si O O Si Si O O O Si O Si Si O O O O O Si O O O Si O O Si Si Si O Si Si Si Si Si O O Si Si O O O O O Si O O Si O O O O O O O Hf O Hf Hf O Hf Hf Hf O Hf O O O O O O O Hf Hf O Hf Hf O O O O Hf O O O Hf O O O O Hf O O O O O Hf O O O Hf Hf Hf O Hf O O O Hf Hf O O O O O O O O O O Hf Hf O O O Hf O B O Sr O B O O O B B Sr O O O O Sr O Sr", "tags": "110111010000111101000011111101010110011010100010111110011111100110000001211121212222122121212111212211212112111221112111122221221122122221211122111111111111111111", "positions_angstrom": [[9.268, 1.939, 14.828], [8.801, 6.423, 10.434], [5.738, 10.232, 6.37], [0.407, 10.116, 11.857], [2.573, 6.439, 13.469], [4.627, 1.847, 10.489], [6.43, 6.566, 7.599], [0.418, 6.717, 12.075], [1.25, 0.537, 7.484], [0.655, 1.933, 5.363], [3.642, 8.702, 6.809], [6.142, 5.999, 9.12], [5.976, 0.122, 13.785], [5.274, 6.969, 10.097], [10.084, 1.276, 9.148], [8.872, 8.927, 10.815], [0.728, 7.141, 8.0], [2.375, 2.127, 9.234], [9.621, 7.134, 5.453], [8.644, 1.46, 8.338], [10.139, 5.967, 7.757], [3.02, 0.403, 5.691], [5.891, 8.582, 15.781], [0.262, 3.568, 11.63], [0.185, 6.144, 14.641], [9.166, 3.351, 11.689], [8.524, 0.865, 11.615], [1.12, 5.856, 13.329], [0.461, 9.756, 5.258], [9.288, 9.994, 11.951], [0.999, 1.764, 8.52], [4.314, 3.511, 12.763], [2.16, 6.698, 7.347], [0.826, 7.195, 9.632], [6.657, 2.78, 11.752], [4.944, 6.432, 6.884], [1.363, 0.512, 5.867], [7.873, 2.354, 9.467], [1.014, 2.165, 11.426], [7.773, 0.113, 8.112], [3.516, 1.063, 9.648], [8.379, 9.39, 5.941], [8.82, 5.596, 15.923], [7.14, 9.61, 6.998], [4.124, 10.233, 6.748], [3.674, 7.267, 7.519], [4.977, 1.045, 12.945], [10.28, 2.947, 6.348], [10.398, 6.215, 10.601], [7.902, 7.66, 11.07], [1.618, 0.724, 11.924], [8.051, 2.324, 11.107], [10.22, 7.171, 17.694], [0.056, 8.493, 7.404], [9.87, 8.713, 5.951], [5.098, 2.378, 11.984], [7.672, 7.35, 12.653], [2.298, 0.724, 13.315], [6.745, 1.246, 18.21], [6.478, 8.036, 10.388], [0.917, 4.284, 12.934], [9.252, 5.818, 6.401], [8.962, 2.128, 6.886], [4.566, 6.597, 11.445], [-0.139, 2.407, 15.937], [9.746, 4.379, 5.757], [3.961, 7.389, 9.114], [6.796, 8.162, 7.662], [7.65, 5.815, 6.806], [4.055, 0.388, 8.242], [0.745, 3.134, 7.664], [2.656, 10.589, 10.695], [4.928, 6.797, 21.837], [1.264, 1.795, 19.55], [4.865, 0.619, 17.913], [8.468, 5.683, 17.98], [4.928, 2.913, 23.31], [6.583, 8.222, 19.178], [3.178, 4.209, 22.94], [1.58, 0.534, 17.951], [1.428, 2.914, 23.312], [6.68, 9.46, 22.938], [10.178, 0.43, 21.552], [6.678, 2.959, 21.356], [8.342, 0.145, 16.047], [4.931, 8.165, 23.308], [4.928, 0.105, 23.362], [5.198, 9.915, 15.046], [3.176, 2.958, 21.355], [1.434, 5.8, 18.237], [3.178, 9.46, 22.938], [1.203, 1.528, 16.031], [6.676, 4.209, 22.94], [10.187, 3.244, 19.326], [4.857, 1.864, 19.683], [7.176, 1.114, 14.214], [3.178, 0.431, 21.548], [5.05, 4.337, 19.0], [8.426, 6.795, 21.838], [10.182, 8.21, 21.351], [1.497, 9.586, 19.473], [8.64, 1.776, 19.719], [10.179, 9.457, 22.939], [3.192, 9.873, 17.576], [3.18, 5.682, 21.551], [8.311, 4.283, 19.437], [6.507, 9.403, 12.88], [1.428, 6.795, 21.836], [9.786, 2.189, 17.479], [-0.167, 9.916, 17.659], [3.191, 1.866, 17.796], [8.429, 8.164, 23.309], [8.428, 0.106, 23.367], [6.678, 3.042, 19.207], [2.962, 4.63, 17.582], [4.859, 7.064, 19.614], [10.179, 2.957, 21.358], [8.561, 0.53, 18.032], [10.216, 8.473, 19.242], [3.265, 3.307, 19.198], [8.321, 9.443, 19.209], [4.93, 1.546, 21.837], [3.18, 8.208, 21.353], [1.428, 5.355, 23.363], [4.928, 5.355, 23.364], [4.693, 5.913, 17.49], [1.428, 1.545, 21.839], [8.43, 2.915, 23.312], [1.519, 4.356, 19.674], [6.971, 3.736, 17.258], [8.425, 5.355, 23.366], [6.677, 5.681, 21.55], [1.385, 7.094, 19.757], [6.682, 8.21, 21.352], [1.428, 8.164, 23.307], [6.681, 0.433, 21.55], [1.429, 0.105, 23.365], [3.246, 8.509, 19.226], [10.177, 4.209, 22.942], [3.028, 7.13, 17.741], [7.251, 8.254, 14.876], [8.481, 7.009, 19.659], [8.43, 1.547, 21.841], [10.176, 5.682, 21.552], [9.963, 5.174, 15.383], [5.159, 4.535, 15.945], [4.966, 5.72, 13.68], [6.667, 6.626, 17.833], [5.841, 3.438, 16.473], [6.206, 9.183, 17.268], [4.975, 7.262, 15.812], [0.117, 3.961, 15.517], [7.522, 8.561, 13.453], [8.251, 1.037, 15.032], [9.643, 8.406, 15.598], [4.992, 9.628, 19.413], [0.408, 4.683, 10.425], [8.874, 9.333, 13.392], [5.316, 2.18, 16.332], [3.297, 2.294, 14.818], [-0.212, 4.684, 17.937], [2.597, 8.052, 11.548]]}, "run_times": ["melt and quench of 2 cells with the learned potential PET-MAD, 64 runs (162 atoms): 2,868 to 6,389 s each on 4 vCPUs (AMD EPYC).", "r²SCAN relaxation, 128 runs (162 atoms): 114 to 1,656 s each on 16 vCPUs (AMD EPYC, Intel Xeon).", "HSE06 single point, 4 runs (162 atoms): 556 to 766 s each on 16 vCPUs (AMD EPYC, Intel Xeon)."]}